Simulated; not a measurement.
{"formula": "BiInSe3", "space_group": "R3m", "property": "Seebeck coefficient against doping and temperature", "of": {"carriers": "holes"}, "method": {"name": "Boltzmann equation at a constant relaxation time, on r²SCAN's bands with spin–orbit coupling and without rVV10", "program": "The DFT code and BoltzTraP2 26.3.1", "known_error": "In our tests on 18 doped crystals with gaps under 1 eV in r²SCAN, it missed 76 measured coefficients by 24 μV/K in the median, and nine in ten by under 100. Our checks add no k-points between the lines that a note describes, so a value can occasionally be off by several times what they show, above all where many bands cross near an edge, as in a supercell."}, "notes": ["The undoped values hang on the gap, and the coefficient above all on the assumption that electrons and holes have the same relaxation time. At 300 K they hold only for a perfect crystal, since a real one's defects can outnumber so few carriers.", "Each mass is that of one parabolic band with as many holes and the same conductivity or Seebeck coefficient. Those are of the holes alone, and count the undoped crystal's own among them.", "The values without an axis are for grains of all orientations side by side.", "While one sign of carrier conducts, the coefficient depends on how the relaxation time changes with energy, and not on its length. The second set of values has scattering in proportion to the density of states, which in doped crystals missed measurements by more, nearly always falling short, and sometimes had the wrong sign.", "Doping only moves the Fermi level in the static crystal's bands, which is crude at 10²¹ per cm³. Phonon drag and polarons are left out, and whether the crystal can be so doped or so heated isn't calculated.", "The remaining notes are on the crystal's structure and ground state.", "The ground state's two gaps alone don't show whether spin–orbit coupling has inverted the bands.", "Without spin–orbit coupling, the gap in r²SCAN+rVV10 of a compound of Pb, Bi or Po can be far wider than the real one, as it is in PbTe and Bi₂Te₃.", "With spin–orbit coupling a gap in r²SCAN+rVV10 is usually too narrow, unless the bands are inverted, so it needn't be nearer the real one than the gap without."], "caution": "Some of these results are doubtful; see the notes after them.", "values": {"net_doping_per_cm3": [1e+18, 1e+19, 1e+20, 1e+21], "seebeck_coefficient_microvolt_per_K": {"300 K": [402, 207, 78, 47], "600 K": [474, 315, 160, 90], "900 K": [78, 366, 235, 127]}, "seebeck_coefficient_with_scattering_by_density_of_states_microvolt_per_K": {"300 K": [378, 180, 4, 8], "600 K": [376, 242, 61, 7], "900 K": [-88, 230, 114, 17]}, "seebeck_coefficient_by_axis_microvolt_per_K": {"a": {"300 K": [403, 209, 80, 52], "600 K": [471, 322, 170, 94], "900 K": [13, 366, 248, 128]}, "c": {"300 K": [400, 205, 74, 31], "600 K": [479, 304, 142, 78], "900 K": [239, 365, 212, 124]}}, "conductivity_over_relaxation_time_1e18_per_ohm_m_s": {"300 K": [0.072, 0.7, 5.3, 36], "600 K": [0.061, 0.57, 4.8, 34], "900 K": [0.2, 0.5, 4.3, 32]}, "conductivity_over_relaxation_time_by_axis_1e18_per_ohm_m_s": {"a": {"300 K": [0.064, 0.62, 4.8, 40], "600 K": [0.056, 0.52, 4.5, 37], "900 K": [0.21, 0.48, 4.2, 35]}, "c": {"300 K": [0.09, 0.87, 6.4, 27], "600 K": [0.072, 0.68, 5.5, 27], "900 K": [0.17, 0.54, 4.5, 27]}}, "undoped_seebeck_coefficient_microvolt_per_K": {"300 K": null, "600 K": null, "900 K": -41}, "undoped_seebeck_coefficient_with_scattering_by_density_of_states_microvolt_per_K": {"300 K": -385, "600 K": -229, "900 K": -162}, "undoped_seebeck_coefficient_by_axis_microvolt_per_K": {"a": {"300 K": null, "600 K": -121, "900 K": -106}, "c": {"300 K": 185, "600 K": 165, "900 K": 144}}, "undoped_conductivity_over_relaxation_time_1e18_per_ohm_m_s": {"300 K": 5.3e-05, "600 K": 0.02, "900 K": 0.2}, "undoped_conductivity_over_relaxation_time_by_axis_1e18_per_ohm_m_s": {"a": {"300 K": 5.1e-05, "600 K": 0.021, "900 K": 0.22}, "c": {"300 K": 5.6e-05, "600 K": 0.018, "900 K": 0.16}}, "undoped_carriers_of_each_sign_per_cm3": {"300 K": 350000000000000.0, "600 K": 1.5e+17, "900 K": 1.8e+18}, "fermi_level_below_the_valence_band_top_eV": {"300 K": [-0.07, 0.0, 0.12, 0.36], "600 K": [-0.19, -0.06, 0.09, 0.34], "900 K": [-0.28, -0.16, 0.04, 0.31]}, "conductivity_mass_in_electron_masses": {"300 K": [0.39, 0.4, 0.53, 0.79], "600 K": [0.48, 0.49, 0.58, 0.83], "900 K": [0.59, 0.6, 0.66, 0.88]}, "seebeck_mass_in_electron_masses": {"300 K": [0.49, 0.47, 0.58, 1.6], "600 K": [0.57, 0.58, 0.72, 1.6], "900 K": [0.79, 0.8, 0.93, 1.6]}, "highest_power_factor_over_relaxation_time_1e10_W_per_m_K2_s": {"300 K": 7.8, "600 K": 27, "900 K": 52}, "doping_at_that_power_factor_per_cm3": {"300 K": 9e+20, "600 K": 1e+21, "900 K": 1e+21}, "seebeck_coefficient_at_that_power_factor_microvolt_per_K": {"300 K": 48, "600 K": 90, "900 K": 127}, "with_a_coefficient_of_at_least_100_microvolt_per_K": {"highest_power_factor_over_relaxation_time_1e10_W_per_m_K2_s": {"300 K": 3.2, "600 K": 24}, "doping_at_that_power_factor_per_cm3": {"300 K": 2e+19, "600 K": 7e+20}, "seebeck_coefficient_at_that_power_factor_microvolt_per_K": {"300 K": 159, "600 K": 100}}, "gap_of_these_bands_eV": 0.53}, "structure": {"cell": {"a": 4.046, "c": 28.743}, "sites": [["Bi", "3a", 0, 0, 0], ["In", "3a", 0, 0, 0.2021], ["Se", "3a", 0, 0, 0.3886], ["Se", "3a", 0, 0, 0.5968], ["Se", "3a", 0, 0, 0.8232]], "relaxed_in": "r²SCAN+rVV10", "starting_structure": "a calculated one from the Materials Project"}, "ground_state": {"method": "r²SCAN+rVV10", "program": "dft", "energy_above_hull_meV_per_atom": 4, "magnetic_order": "none"}, "notes_on_the_results": {"notes": ["The undoped crystal's own electrons and holes change the coefficient by 10 μV/K or more up to 10¹⁸ per cm³ at 600 K and up to 10¹⁹ at 900 K, and the second set's often at heavier doping and lower temperature too. Those values hang on the gap, and on giving electrons and holes the same relaxation time. r²SCAN usually makes a gap too narrow. HSE06 gives these bands a gap of 0.64 eV.", "The bands have a gap of 0.53 eV, against a gap of 1.05 eV without spin–orbit coupling.", "Within 0.3 eV of their top, the valence bands have maxima at a point near k = (0.05, 0.02, 1.5) (one valley, with one spin). Here k is in the reciprocal axes of the conventional cell. Valleys with a barrier of under 15 meV between them count as one. Where the coupling parts the spins, a valley that is named for a point may lie beside it. Where two bands cross, the interpolation can make the crossing look like a valley.", "The sums count the calculated bands' states within 1.2 eV of the band edges, with BoltzTraP2's limit on the Fermi function's argument (fd._FD_XMAX) set to 60. For the second set, our script finds the mean squared velocity at each energy in bins of 0.005 meV, on up to eight randomly shifted k-meshes.", "BoltzTraP2 interpolated the bands from 1,362 k-points that symmetry leaves distinct, and misses further points near the edges by about 1 meV. The crystal's lattice planes lie up to 9.6 Å apart, so each k-point near a band edge was put on a line of 16 across the zone, at right angles to those planes. As a check, the sums were repeated with lines of half as many, and with a Fourier series that is smoother from one line to the next, each time with other random shifts. That changes the given tables of Seebeck coefficients and conductivities by 5% or less, with a coefficient's size taken as at least 86 μV/K and at most 500. Any that it changes by over 5%, or doesn't give, is null, as is an axis's coefficient wherever its conductivity is. So is any mass or power factor that rests on one, or itself changes by over 10%, or whose best doping isn't settled.", "The highest power factor is sought among the dopings of 10¹⁷ to 10²¹ per cm³ that give the coefficient the carriers' own sign, and leave the Fermi level within 0.5 eV of the gap. At 600 and 900 K it is still rising at one of those limits. At 300 and 600 K its coefficient is under 100 μV/K in size, so the carriers' own conduction of heat would leave a poor thermoelectric."]}, "run_times": {"this_property": ["r²SCAN single point, 2 runs (5 atoms): 8 s (100 k-points) and 16 s (392 k-points) on 4 vCPUs (AMD EPYC).", "r²SCAN single point with band energies, 2 runs (5 atoms, 100 k-points): 12 s (bands at 59 k-points) and 13 s (bands at 33 k-points) on 4 vCPUs (AMD EPYC).", "r²SCAN+SOC single point with band energies, 3 runs (5 atoms, 100 k-points): from 10 s (bands at 48 k-points) to 26 s (bands at 155 k-points) on 16 vCPUs (AMD EPYC), summing to 50 s.", "r²SCAN+SOC single point with band energies, 6 runs (5 atoms, 100 k-points): from 15 s (bands at 3 k-points) to 3.6 min (bands at 227 k-points) on 4 vCPUs, summing to 13 min.", "BoltzTraP2, band interpolation and Boltzmann transport, 3 runs (5 atoms, 10 bands): from 48 s to 95 s (both of those: 1,362 irreducible k-points) on 4 vCPUs (AMD EPYC), summing to 3.3 min.", "BoltzTraP2, band interpolation and search for valleys (5 atoms, 10 bands, 234 irreducible k-points): 14 s on 4 vCPUs (AMD EPYC).", "Together these used 81 vCPU-minutes."]}}